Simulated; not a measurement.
{"formula": "Pt5InAs", "space_group": "P4/mmm", "property": "band gap", "method": {"name": "HSE06, without phonons or spin–orbit coupling, but for the values that name the coupling", "program": "dft", "known_error": "In our tests HSE06 closed several narrow gaps, of up to 0.3 eV, and an optical one of 0.75 eV. A zero can also be false where the real crystal has a lower symmetry."}, "values": {"band_gap_eV": 0.0, "band_gap_with_spin_orbit_eV": 0.0}, "structure": {"cell": {"a": 4.021, "c": 7.105}, "sites": [["Pt", "1a", 0, 0, 0], ["Pt", "4i", 0, 0.5, 0.2857], ["In", "1c", 0.5, 0.5, 0], ["As", "1b", 0, 0, 0.5]], "relaxed_in": "r²SCAN", "starting_structure": "a calculated one from the Materials Project"}, "ground_state": {"method": "r²SCAN", "program": "dft", "energy_above_hull_meV_per_atom": 0, "band_gap_eV": 0.0, "band_gap_with_spin_orbit_eV": 0.0, "magnetic_order": "none"}, "notes_on_the_results": {"notes": ["When HSE06 is made self-consistent with spin–orbit coupling, there is still no gap."]}, "run_times": {"this_property": ["HSE06 single point with band energies (7 atoms, 128 k-points, bands at 6 k-points): 46 s on 16 vCPUs (AMD EPYC).", "r²SCAN+SOC single point with band energies (7 atoms, 216 k-points, with a search for the band edges): 1.7 min on 16 vCPUs (AMD EPYC).", "HSE06+SOC single point with band energies (7 atoms, 128 k-points, bands at 3 k-points): 3.4 min on 16 vCPUs (AMD EPYC).", "Together these used 94 vCPU-minutes."]}}